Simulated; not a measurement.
{"formula": "MgPd2Zn2", "space_group": "P4/mbm", "property": "Bader charges", "method": {"name": "r²SCAN, with Bader's analysis of the density", "program": "our DFT code", "known_error": "In our tests on over 100 crystals, our DFT code's and VASP's mean charges of an element differed by 0.01 e in the median, and by about 0.3 e at most, in perchlorates, where our DFT code's match a calculation with all the electrons."}, "notes": ["A Bader charge is not an oxidation state: in a salt it's usually smaller, and in an alloy it also counts how the atoms share the space.", "Our own script averages the atoms' charges, and gives any maximum of the density on a bond between two like atoms of a non-metal or metalloid to those atoms.", "Electrons between the atoms, as in an electride, count as an atom's unless the density has a maximum there."], "structure": {"cell": {"a": 7.233, "c": 2.913}, "sites": [["Mg", "2a", 0, 0, 0], ["Pd", "4h", 0.1726, 0.6726, 0.5], ["Zn", "4g", 0.3752, 0.8752, 0]], "relaxed_in": "r²SCAN", "starting_structure": "a calculated one from the Alexandria database"}, "values": {"mean_charges_e": {"Mg": 1.56, "Pd": -0.96, "Zn": 0.18}, "mean_basin_volumes_Å3": {"Mg": 6.5, "Pd": 21.7, "Zn": 13.2}}, "ground_state": {"method": "r²SCAN", "program": "our DFT code", "energy_above_hull_meV_per_atom": 48, "magnetic_order": "none"}, "run_times": {"this_property": ["Our DFT code, r²SCAN single point with Bader charges (10 atoms, 550 k-points): 26 s on 4 vCPUs (Intel Xeon)."]}}